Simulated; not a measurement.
{"formula": "HoI2Br", "space_group": "C2/m", "property": "band gap", "method": {"name": "HSE06, without phonons or spin–orbit coupling, but for the values that name the coupling", "program": "our DFT code", "known_error": "In our tests on six semiconductors with 4f electrons in the core, HSE06's gap was narrower than the measured one, mostly an edge of absorption, by 0.35 eV on average and by up to 0.6."}, "notes": ["Real 4f levels can lie within the gap, and absorb light below it.", "Coordinates of k are in the reciprocal axes of the conventional cell.", "The remaining notes are on the crystal's structure and ground state.", "Ho is calculated as trivalent, with its 4f electrons held in the core, so their moment and levels are left out. Its PAW file is pslibrary's, regenerated with an added f projector that was set by agreement with VASP.", "The ground state's values with spin–orbit coupling are our DFT code's without it, plus the changes that VASP finds in r²SCAN, since our DFT code can't add it with our PAW files that hold 4f electrons in the core."], "caution": "The crystal's structure or ground state is in some doubt; see the notes after the results.", "values": {"band_gap_eV": 3.7, "gap_type": "indirect", "valence_top_at": "zone-boundary point k = (0, 1, 0)", "conduction_bottom_at": "zone-boundary point k = (0.5, 0.5, −0.5)", "least_direct_gap_eV": 3.76, "least_direct_gap_at": "zone-boundary point k = (0, 1, 0)", "band_gap_with_spin_orbit_eV": 3.56, "least_direct_gap_with_spin_orbit_eV": 3.62}, "structure": {"cell": {"a": 7.419, "b": 12.481, "c": 7.296, "beta": 109.05}, "sites": [["Ho", "4g", 0, 0.1629, 0], ["I", "8j", 0.2488, 0.1689, 0.748], ["Br", "4i", 0.2144, 0, 0.2303]], "relaxed_in": "r²SCAN+rVV10", "starting_structure": "a calculated one from the Open Quantum Materials Database"}, "ground_state": {"method": "r²SCAN+rVV10", "program": "our DFT code", "energy_above_hull_meV_per_atom": 9, "band_gap_eV": 3.12, "band_gap_with_spin_orbit_eV": 2.99, "magnetic_order_without_4f_moments": "none"}, "notes_on_the_results": {"notes": ["The gap with spin–orbit coupling is HSE06's, less the 0.14 eV that the coupling takes from the gap in VASP's r²SCAN on this structure. That is only an estimate, and may be too wide, since VASP's band edges weren't searched for. The least direct gap with it is estimated in the same way. The coupling can't be added in our DFT code, since our PAW files with 4f electrons in the core are only scalar-relativistic.", "The remaining notes are on the crystal's structure and ground state.", "The ground state's band edges weren't searched for again with spin–orbit coupling, so its gap with that may be too wide."]}, "run_times": {"this_property": ["Our DFT code, HSE06 single point with band energies (8 atoms, 3×3×3 k-mesh, bands at 5 k-points): 86 s on 16 vCPUs (Intel Xeon)."]}}